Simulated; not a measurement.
{"material": "amorphous SiO₂/largely crystalline HfO₂ with an oxide layer of P, at 10.9×10¹⁴ cations/cm²", "family": "thinner and thicker dipole layers between amorphous silica and largely crystalline hafnia", "design": {"dopant": "P", "codopant": null, "share": 50, "cations": 12}, "added_cations_1e14_per_cm2": {"P": 10.88}, "method": "Learned potentials made this structure. NEP89 quenched the two films, and PET-MAD relaxed them, and then, with every mass set to 25 u, melted the middle of the stack at 5000 K, held it at 3200 K for 4.5 ps, cooled it to 1400 K in 9 ps and then to 100 K, and relaxed it. r²SCAN at 500 eV (PAW, Γ point, dipole correction) then relaxed it for up to 12 steps, towards 0.12 eV/Å. Atoms tagged 0 stayed where the potentials put them, and those tagged 2 moved as one body. The undoped stacks' and crystalline oxides' values were calculated beforehand in the DFT code, with the same PAW files. A threshold shift is the vacuum step of a blank, which is the same stack with a layer of HfO₂, less this stack's. In trials with P alone, at eight cations a cell, no chain of bonds joined the silica to the hafnia in 3 of 16 cells. The shift of such a cell is that of two separate faces with the oxide between them, and not of a bonded gate stack. The blank's layer has as many cations as this one. What HSE06 adds to the blank is taken from a blank with eight. No cell was tested for whether bonds still join the silica to the hafnia.", "check_against_measurements": "At this dose the method failed its check. With La, Al and Y, mean shifts from the blank were 0.37 V off, where predicting no shift gives 0.29, though the three came out in the measured order. From the stack with no layer, which wasn't the check's zero, they were 0.20 V off. The measured values were interpolated or scaled from other doses, and the other elements and quantities are unchecked at this one. No measured shift was compared for P.", "limits": "There is no silicon channel, gate metal or fixed charge, and the layer was put at the interface by hand. The potentials have no explicit long-range electrostatics. PET-MAD's energies favour large dipoles more than r²SCAN's do, so it probably exaggerates differences between layers. The slab's free faces can set its gap. The melt's height is fixed by an assumed volume for each oxide, which the added thickness mostly repeats.", "note": "This is one small glass. Its step scatters from glass to glass by 0.6 to 1.2 V, depending on the layer, so only the mean of many is a prediction. A state's shares are as the DFT code divides it among the atoms, and another division would give other shares.", "zero_of_the_shifts": "The blank only adds HfO₂ to HfO₂, which should shift nothing, yet its vacuum step lies 0.41 ± 0.05 V from that of the stack with no layer, for an unknown cause. So the zero of these shifts is unsure by about that much, and those from the blank were mostly more negative than the measured ones.", "threshold_shift_of_all_cells_V": {"mean": -1.039, "standard_error": 0.156, "cells": 119, "mean_from_the_stack_with_no_layer": -0.634}, "r2SCAN": {"vacuum_step_hafnia_less_silica_eV": -0.315, "slab_gap_eV": 4.408, "highest_filled_state_shares": {"O": 0.95, "Si": 0.0, "Hf": 0.05, "P": 0.0}, "lowest_empty_state_shares": {"O": 0.39, "Si": 0.0, "Hf": 0.6, "P": 0.01}, "threshold_shift_V": -1.49, "largest_force_left_eV_per_angstrom": 0.05, "dopants": {"P": {"effective_coordination_number": 3.87, "oxygen_bond_angstrom": 1.537, "share_of_its_oxygens_on_Si": 0.1, "share_of_its_oxygens_on_Hf": 0.67}}, "Si_O_Si_bridges": 46, "oxygens_on_one_Si": 4, "O_O_bonds": 0}, "structure_from_the_learned_potentials": {"cell_angstrom": [10.5, 10.5, 32.0], "elements": "O O Si O O O O Si O O O Si O O O Si O Si Si O O O O O O O Si O Si Si O O O Si O O Si O Si O Si O O O O Si O O Si O Si O O O O Si O O Si O O Si Si O O Si Si O Si Si O O O O Hf O O O O O O O O O Hf Hf O Hf Hf O O Hf O Hf O O O Hf O Hf Hf O O O O O O Hf Hf O O O Hf Hf O O Hf O Hf O O Hf O O O Hf O O O O Hf Hf O Hf O O O Hf O O O O Hf Hf O P P O O O O P O P O P P O O P O O O P O O O O P P P O O P O O O O O O O O O O O O", "tags": "100010011000011001001011001001101010111110011001111100111000010011110011221211122212221211122112112121212221221112121211222212211112221121112121111111111111111111111111111111111111111111", "positions_angstrom": [[5.367, 0.132, 9.778], [10.329, 9.98, 5.347], [3.38, 1.358, 6.05], [6.757, 5.049, 8.244], [0.566, 9.541, 9.99], [6.169, 8.656, 5.547], [4.841, 9.188, 7.729], [3.94, 8.423, 11.61], [7.977, 8.338, 16.56], [3.032, 5.545, 5.122], [8.821, 7.913, 5.423], [7.364, 7.682, 6.091], [7.902, 3.769, 6.275], [8.569, 6.876, 9.961], [3.657, 2.301, 10.59], [0.332, 0.782, 6.166], [10.494, 8.426, 7.456], [3.397, 2.543, 8.99], [10.331, 9.633, 8.545], [9.469, 2.91, 8.272], [10.145, 2.833, 10.677], [4.723, 3.605, 8.872], [6.836, 8.615, 10.304], [2.852, 10.408, 9.56], [10.488, 4.592, 6.567], [1.016, 7.548, 5.157], [0.263, 3.189, 9.272], [3.54, 8.05, 5.785], [9.413, 3.357, 6.711], [6.21, 9.935, 10.98], [4.256, 4.621, 12.011], [0.295, 0.471, 7.769], [1.728, 2.512, 9.066], [10.304, 8.426, 5.825], [5.146, 9.401, 12.104], [1.853, 0.997, 5.73], [1.803, 10.165, 10.821], [4.11, 4.774, 16.997], [6.972, 2.136, 11.584], [9.18, 5.003, 11.74], [4.11, 2.968, 11.983], [9.912, 2.078, 5.844], [6.963, 6.157, 5.787], [6.619, 5.167, 10.696], [0.736, 4.751, 9.028], [3.625, 4.202, 5.888], [1.872, 6.428, 7.288], [2.484, 9.083, 11.838], [7.924, 8.181, 9.202], [4.12, 8.236, 10.003], [6.184, 4.127, 9.472], [1.376, 0.888, 11.812], [3.558, 1.579, 7.658], [3.666, 2.724, 5.199], [0.28, 3.04, 13.078], [4.243, 9.637, 9.16], [7.228, 0.533, 11.534], [4.324, 0.111, 5.584], [2.386, 6.914, 5.804], [5.187, 4.408, 6.256], [7.48, 7.823, 7.69], [7.981, 5.944, 11.163], [4.714, 9.126, 6.128], [2.556, 3.998, 7.112], [2.674, 0.246, 16.62], [1.494, 1.945, 13.06], [9.578, 3.446, 12.058], [5.573, 2.416, 12.367], [6.7, 4.818, 6.633], [1.29, 4.928, 7.524], [6.873, 2.761, 10.064], [8.793, 9.534, 9.007], [6.396, 5.554, 26.813], [1.146, 8.308, 25.053], [6.628, 1.339, 17.726], [1.138, 5.58, 24.861], [2.37, 5.664, 21.135], [0.019, 9.737, 20.74], [10.112, 1.425, 22.474], [4.65, 8.31, 25.041], [4.649, 0.335, 24.856], [6.397, 0.304, 26.809], [7.594, 5.116, 20.644], [2.894, 5.556, 26.807], [9.899, 9.428, 25.35], [8.145, 1.591, 26.446], [3.066, 4.364, 23.261], [8.145, 6.84, 26.443], [1.005, 10.292, 22.308], [2.597, 1.14, 22.109], [4.336, 7.605, 21.781], [4.646, 1.593, 26.44], [4.645, 3.059, 25.05], [4.629, 0.72, 22.549], [6.438, 6.854, 22.855], [9.896, 7.993, 26.878], [8.848, 2.905, 21.059], [6.536, 3.069, 21.188], [6.394, 7.995, 26.865], [4.652, 5.614, 22.779], [4.646, 6.845, 26.435], [2.716, 6.891, 23.351], [6.394, 2.745, 26.874], [8.272, 7.51, 21.342], [1.142, 3.056, 25.05], [9.893, 5.551, 26.813], [8.152, 8.305, 25.053], [8.232, 0.348, 22.727], [9.891, 4.175, 25.343], [9.893, 2.743, 26.871], [5.216, 4.937, 20.775], [9.735, 4.485, 23.302], [8.28, 5.869, 22.677], [2.893, 4.176, 25.343], [7.721, 9.972, 21.125], [2.899, 7.995, 26.864], [6.464, 8.475, 21.541], [9.899, 0.303, 26.822], [2.622, 2.287, 20.252], [9.809, 10.03, 17.062], [2.894, 2.744, 26.87], [2.899, 9.428, 25.339], [8.152, 0.329, 24.865], [4.647, 5.58, 24.858], [6.59, 1.628, 22.586], [1.144, 1.592, 26.442], [2.9, 0.304, 26.807], [4.868, 9.974, 20.852], [6.377, 4.357, 23.063], [6.282, 9.674, 23.206], [10.112, 7.848, 20.563], [6.396, 4.176, 25.344], [8.142, 3.052, 25.05], [1.143, 6.842, 26.442], [9.83, 9.565, 23.277], [3.753, 2.78, 18.58], [8.143, 5.579, 24.861], [1.145, 5.219, 22.803], [4.562, 2.352, 21.271], [3.109, 9.408, 23.148], [1.142, 0.333, 24.861], [10.301, 6.636, 22.254], [6.403, 9.428, 25.339], [4.619, 6.613, 17.965], [4.052, 7.01, 12.344], [10.276, 2.472, 21.293], [4.182, 10.004, 19.359], [2.933, 2.672, 13.005], [6.308, 10.118, 15.929], [1.759, 4.054, 19.352], [5.672, 5.795, 13.768], [6.336, 5.646, 19.931], [2.914, 0.34, 19.572], [1.86, 5.527, 19.682], [5.535, 7.736, 16.572], [9.633, 0.944, 16.217], [8.682, 9.178, 17.744], [0.554, 1.742, 20.184], [5.292, 2.547, 16.671], [7.051, 6.584, 13.9], [6.676, 8.075, 14.417], [0.883, 3.473, 21.717], [7.657, 10.08, 18.352], [6.558, 8.664, 15.898], [7.487, 6.895, 12.433], [1.837, 8.367, 21.456], [6.736, 2.392, 19.363], [4.013, 8.58, 18.878], [4.187, 5.7, 13.158], [1.986, 1.379, 16.033], [4.022, 3.256, 17.158], [9.504, 0.666, 14.794], [2.894, 6.235, 18.796], [2.992, 8.025, 22.382], [0.516, 1.675, 16.64], [8.52, 1.706, 16.929], [6.042, 7.159, 19.842], [8.185, 2.742, 12.444], [1.662, 1.232, 14.518], [7.983, 5.881, 14.756], [0.543, 6.294, 19.554], [3.204, 5.49, 14.201], [6.146, 5.274, 18.468], [2.755, 2.783, 16.24], [9.283, 8.154, 18.651], [5.135, 0.254, 18.47]]}, "structure_after_r2SCAN": {"cell_angstrom": [10.5, 10.5, 32.0], "elements": "O O Si O O O O Si O O O Si O O O Si O Si Si O O O O O O O Si O Si Si O O O Si O O Si O Si O Si O O O O Si O O Si O Si O O O O Si O O Si O O Si Si O O Si Si O Si Si O O O O Hf O O O O O O O O O Hf Hf O Hf Hf O O Hf O Hf O O O Hf O Hf Hf O O O O O O Hf Hf O O O Hf Hf O O Hf O Hf O O Hf O O O Hf O O O O Hf Hf O Hf O O O Hf O O O O Hf Hf O P P O O O O P O P O P P O O P O O O P O O O O P P P O O P O O O O O O O O O O O O", "tags": "100010011000011001001011001001101010111110011001111100111000010011110011221211122212221211122112112121212221221112121211222212211112221121112121111111111111111111111111111111111111111111", "positions_angstrom": [[5.317, 0.033, 9.85], [10.329, 9.98, 5.347], [3.38, 1.358, 6.05], [6.757, 5.049, 8.244], [0.561, 9.38, 9.957], [6.169, 8.656, 5.547], [4.841, 9.188, 7.729], [3.942, 8.269, 11.607], [7.473, 7.612, 16.561], [3.032, 5.545, 5.122], [8.821, 7.913, 5.423], [7.364, 7.682, 6.091], [7.902, 3.769, 6.275], [8.582, 6.843, 9.942], [3.655, 2.15, 10.553], [0.332, 0.782, 6.166], [10.494, 8.426, 7.456], [3.407, 2.527, 8.986], [10.331, 9.633, 8.545], [9.469, 2.91, 8.272], [10.126, 2.772, 10.64], [4.723, 3.605, 8.872], [6.859, 8.566, 10.314], [2.816, 10.267, 9.489], [10.488, 4.592, 6.567], [1.016, 7.548, 5.157], [0.268, 3.185, 9.263], [3.54, 8.05, 5.785], [9.413, 3.357, 6.711], [6.191, 9.84, 11.031], [3.923, 4.414, 11.943], [0.295, 0.471, 7.769], [1.742, 2.53, 9.062], [10.304, 8.426, 5.825], [5.151, 9.225, 12.135], [1.853, 0.997, 5.73], [1.796, 10.017, 10.765], [3.51, 3.91, 16.89], [6.924, 2.08, 11.58], [9.196, 4.936, 11.679], [4.008, 2.763, 11.995], [9.912, 2.078, 5.844], [6.963, 6.157, 5.787], [6.616, 5.121, 10.681], [0.725, 4.751, 9.025], [3.625, 4.202, 5.888], [1.872, 6.428, 7.288], [2.5, 8.975, 11.803], [7.943, 8.167, 9.201], [4.143, 8.12, 9.992], [6.188, 4.094, 9.462], [1.298, 0.777, 11.647], [3.558, 1.579, 7.658], [3.666, 2.724, 5.199], [0.267, 2.922, 13.018], [4.236, 9.536, 9.174], [7.174, 0.477, 11.568], [4.324, 0.111, 5.584], [2.386, 6.914, 5.804], [5.187, 4.408, 6.256], [7.48, 7.823, 7.69], [7.994, 5.891, 11.13], [4.714, 9.126, 6.128], [2.556, 3.998, 7.112], [2.017, -0.565, 16.281], [1.38, 1.718, 12.978], [9.559, 3.377, 12.02], [5.524, 2.368, 12.361], [6.7, 4.818, 6.633], [1.29, 4.928, 7.524], [6.846, 2.708, 10.056], [8.787, 9.541, 8.998], [5.703, 4.417, 26.671], [0.453, 7.171, 24.911], [6.026, 0.459, 17.593], [0.444, 4.443, 24.719], [1.718, 4.569, 21.039], [-0.599, 8.732, 20.694], [9.507, 0.333, 22.342], [3.956, 7.173, 24.899], [3.955, -0.802, 24.714], [5.703, -0.833, 26.667], [6.927, 4.048, 20.535], [2.2, 4.418, 26.665], [9.205, 8.291, 25.208], [7.451, 0.454, 26.304], [2.375, 3.249, 23.121], [7.452, 5.703, 26.301], [0.38, 9.202, 22.288], [1.922, 0.061, 21.966], [3.654, 6.517, 21.634], [3.953, 0.456, 26.298], [3.951, 1.922, 24.908], [3.96, -0.364, 22.43], [5.769, 5.744, 22.712], [9.202, 6.856, 26.736], [8.156, 1.743, 20.982], [5.833, 2.004, 21.09], [5.7, 6.858, 26.723], [3.957, 4.511, 22.64], [3.952, 5.708, 26.292], [2.059, 5.793, 23.247], [5.7, 1.608, 26.732], [7.619, 6.434, 21.201], [0.448, 1.919, 24.908], [9.2, 4.414, 26.671], [7.458, 7.168, 24.91], [7.586, -0.7, 22.58], [9.198, 3.038, 25.201], [9.199, 1.606, 26.728], [4.551, 3.869, 20.616], [9.047, 3.373, 23.144], [7.631, 4.803, 22.539], [2.199, 3.039, 25.201], [7.062, 8.887, 21.015], [2.206, 6.857, 26.722], [5.802, 7.386, 21.426], [9.206, -0.835, 26.68], [1.949, 1.286, 20.12], [9.316, 9.268, 17.033], [2.2, 1.607, 26.728], [2.206, 8.29, 25.197], [7.458, -0.808, 24.723], [3.954, 4.443, 24.715], [5.892, 0.52, 22.448], [0.451, 0.454, 26.3], [2.207, -0.834, 26.665], [4.194, 8.924, 20.722], [5.647, 3.239, 22.933], [5.585, 8.57, 23.07], [9.496, 6.846, 20.497], [5.702, 3.039, 25.202], [7.449, 1.914, 24.908], [0.449, 5.705, 26.3], [9.127, 8.464, 23.147], [3.162, 1.895, 18.508], [7.45, 4.442, 24.719], [0.456, 4.107, 22.666], [3.874, 1.287, 21.148], [2.438, 8.303, 23.02], [0.448, -0.804, 24.719], [9.636, 5.555, 22.152], [5.709, 8.291, 25.197], [4.039, 5.713, 17.863], [4.01, 6.821, 12.284], [9.612, 1.358, 21.134], [3.577, 9.052, 19.217], [2.896, 2.29, 13.048], [5.706, 9.339, 15.998], [1.089, 3.08, 19.178], [5.659, 5.32, 13.41], [5.683, 4.57, 19.791], [2.294, -0.628, 19.387], [1.252, 4.533, 19.563], [5.092, 6.866, 16.511], [9.057, 0.088, 16.076], [8.2, 8.425, 17.744], [-0.136, 0.712, 19.968], [4.667, 1.675, 16.562], [6.936, 6.189, 13.794], [6.284, 7.509, 14.411], [0.216, 2.38, 21.547], [7.185, 9.33, 18.356], [6.05, 7.902, 15.934], [7.468, 6.757, 12.436], [1.156, 7.261, 21.354], [6.084, 1.496, 19.222], [3.413, 7.647, 18.668], [4.109, 5.49, 13.078], [1.381, 0.659, 15.83], [3.431, 2.399, 17.099], [8.96, -0.308, 14.677], [2.37, 5.251, 18.786], [2.322, 6.915, 22.261], [-0.094, 0.92, 16.407], [7.907, 0.85, 16.721], [5.364, 6.096, 19.714], [8.156, 2.696, 12.41], [1.189, 0.784, 14.283], [7.866, 5.446, 14.616], [-0.035, 5.349, 19.432], [3.248, 5.388, 14.24], [5.545, 4.262, 18.316], [2.136, 2.011, 16.199], [8.792, 7.352, 18.59], [4.571, -0.669, 18.405]]}, "run_times": ["melt and quench of 2 cells with the learned potential PET-MAD, 64 runs (186 atoms): 3,452 to 8,199 s each on 4 vCPUs (AMD EPYC, Intel Xeon).", "r²SCAN relaxation, 126 runs (186 atoms): 158 to 898 s each on 16 vCPUs (AMD EPYC, Intel Xeon).", "HSE06 single point, 4 runs (186 atoms): 742 to 1,096 s each on 16 vCPUs (AMD EPYC)."]}